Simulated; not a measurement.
{"formula": "SrCaMg4", "space_group": "F-43m", "property": "Bader charges", "method": {"name": "r²SCAN, with Bader's analysis of the density", "program": "our DFT code", "known_error": "In our tests on over 100 crystals, our DFT code's and VASP's mean charges of an element differed by 0.01 e in the median, and by about 0.3 e at most, in perchlorates, where our DFT code's match a calculation with all the electrons."}, "notes": ["A Bader charge is not an oxidation state: in a salt it's usually smaller, and in an alloy it also counts how the atoms share the space.", "Our own script averages the atoms' charges, and gives any maximum of the density on a bond between two like atoms of a non-metal or metalloid to those atoms.", "Electrons between the atoms, as in an electride, count as an atom's unless the density has a maximum there."], "structure": {"cell": {"a": 8.95}, "sites": [["Sr", "4a", 0, 0, 0], ["Ca", "4c", 0.25, 0.25, 0.25], ["Mg", "16e", 0.6247, 0.6247, 0.6247]], "relaxed_in": "r²SCAN", "starting_structure": "a calculated one from the Alexandria database"}, "values": {"mean_charges_e": {"Sr": 1.18, "Ca": 1.25, "Mg": -0.61}, "mean_basin_volumes_Å3": {"Sr": 24.1, "Ca": 18.9, "Mg": 34.1}}, "ground_state": {"method": "r²SCAN", "program": "our DFT code", "energy_above_hull_meV_per_atom": 7, "magnetic_order": "none"}, "run_times": {"this_property": ["Our DFT code, r²SCAN single point with Bader charges (6 atoms, 8×8×8 k-mesh): 9 s on 4 vCPUs (AMD EPYC)."]}}